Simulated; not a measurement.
{"formula": "La8Rh5Au", "space_group": "I-4", "property": "Mössbauer parameters", "of": {"nucleus": "197Au"}, "method": {"name": "r²SCAN", "program": "dft", "known_error": "Those of linear gold(I) were 11 to 38% too small, and those of square-planar gold(III) up to 1.9 mm/s off, most of all where the measured one is near zero."}, "notes": ["Spin–orbit coupling is left out, which can move the gradients at and beside Au. In our tests it moved some heavy elements' by next to nothing, and Bi's in Bi₂Se₃ by over half.", "The line was fitted to shifts from −1.47 to +2.45 mm/s, so one outside that range may be further off."], "values": {"sites": {"Au": {"isomer_shift_mm_per_s": null, "quadrupole_splitting_mm_per_s": -2.8, "Vzz_1e21_V_per_m2": -26.4, "asymmetry": 0, "Vzz_axis": "along c"}}}, "structure": {"cell": {"a": 9.144, "c": 8.909}, "sites": [["La", "8g", 0.0508, 0.2996, 0.9254], ["La", "8g", 0.0611, 0.1853, 0.3278], ["Rh", "2a", 0, 0, 0], ["Rh", "8g", 0.1334, 0.2449, 0.6251], ["Au", "2c", 0, 0.5, 0.25]], "relaxed_in": "r²SCAN", "starting_structure": "a calculated one from the Alexandria database"}, "ground_state": {"method": "r²SCAN", "program": "dft", "energy_above_hull_meV_per_atom": 0, "magnetic_order": "none"}, "notes_on_the_results": {"notes": ["The parameters are for atoms at rest. Velocities are for the γ ray of 77.3 keV. The splitting has the sign of eQVzz, for the ground level's tabulated quadrupole moment Q of +547 mb (Stone, IAEA, INDC(NDS)-0833, 2021).", "At Au the isomer shift comes out as +8.61 mm/s.", "By Löwdin's projections in the DFT code, Au's d orbitals hold 9.58 electrons, and dxy + dx²−y² − (dxz + dyz)/2 − dz² is −0.03, with z along the axis of Vzz. These counts move charge from anions to cations, so they compare only between sites with like neighbours, and to about 0.03 electron. A positive imbalance makes Vzz more positive, but uneven p orbitals, which aren't counted, often outweigh it.", "The isomer shift is against a source in Pt, from the density at the nucleus by a straight line that is fitted to the measured shifts of 12 sites. It misses those by nearly a fifth of their range, so the shift isn't given as a value."]}, "run_times": {"this_property": ["r²SCAN single point with electric field gradients (14 atoms, 500 k-points): 1.8 min on 4 vCPUs (Intel Xeon).", "r²SCAN single point with electric field gradients on a coarser k-mesh as a check (14 atoms, 256 k-points): 86 s on 4 vCPUs (Intel Xeon).", "r²SCAN single point (14 atoms, 256 k-points): 34 s on 16 vCPUs (Intel Xeon).", "Together these used 22 vCPU-minutes."]}}